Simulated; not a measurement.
{"formula": "Sb4O5Br2", "space_group": "P2_1/c", "property": "spin–orbit splittings at the band edges", "method": {"name": "r²SCAN with spin–orbit coupling", "program": "dft", "known_error": "In our tests on 11 semiconductors with no atom heavier than tellurium, r²SCAN's split-off energies were typically 5% under the measured ones (in Carrier and Wei, arXiv:cond-mat/0403409), while its gaps are usually too narrow, and its spin splittings have had only one test against measurement (Sakano et al., arXiv:1205.3005)."}, "notes": ["The bands, and so the gap, were made self-consistent with spin–orbit coupling, with no atom moved.", "The crystal has an inversion, which with time reversal keeps every level twofold, so no band's spins are split.", "Coordinates of k are in the reciprocal axes of the conventional cell.", "The remaining notes are on the crystal's structure and ground state.", "The gap in r²SCAN is typically 20 to 30% too narrow, by our tests.", "With spin–orbit coupling a gap in r²SCAN is usually too narrow, so it needn't be nearer the real one than the gap without."], "values": {"r²SCAN_gap_without_the_coupling_eV": 2.71, "r²SCAN_gap_with_the_coupling_eV": 2.58, "valence_top_at": "Γ", "conduction_bottom_at": "zone-boundary point k = (0.5, 0, 0)", "valence_spin_splitting_meV": 0, "valence_spin_splitting_coefficient_α_eV_Å": 0, "conduction_spin_splitting_meV": 0, "conduction_spin_splitting_coefficient_α_eV_Å": 0}, "measured": ["Measured: band gap 3.4 eV (powder, UV-vis absorption edge)."], "structure": {"cell": {"a": 6.728, "b": 5.199, "c": 13.48, "beta": 98.48}, "sites": [["Sb", "4e", 0.171, 0.2236, 0.5551], ["Sb", "4e", 0.1942, 0.6103, 0.7993], ["O", "2a", 0, 0, 0], ["O", "4e", 0.0677, 0.0064, 0.4187], ["O", "4e", 0.067, 0.1643, 0.2093], ["Br", "4e", 0.484, 0.2089, 0.8824]], "relaxed_in": "r²SCAN", "starting_structure": "a measured one from the Crystallography Open Database"}, "ground_state": {"method": "r²SCAN", "program": "dft", "energy_above_hull_meV_per_atom": 0, "magnetic_order": "none"}, "notes_on_the_results": {"notes": ["Without the coupling, the conduction edge at the zone-boundary point k = (0.5, 0, 0) has three levels within 213 meV. With it, the second pair of levels there lies 192 meV higher than the first, and the third 274 meV higher. The closest fit to one threefold level has a split-off energy of 191 meV. That doesn't count as a value, since the fit misses one of the levels by 47 meV.", "Without the coupling, the valence edge isn't a threefold level that lies clear of the other bands, so it gets no split-off energy."]}, "run_times": {"this_property": ["r²SCAN+SOC single point with band energies (22 atoms, 24 k-points, with a search for the band edges over many further k-points): 25 s on 16 vCPUs (AMD EPYC)."]}}